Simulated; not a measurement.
{"material": "amorphous Hf₆₂Si₃₈ oxynitride with 27% N", "family": "amorphous high-κ oxides", "design": {"base": "Hf", "second": "Si", "second_percent": 38, "third": null, "third_percent": 0, "fourth": null, "fourth_percent": 0, "nitrogen": 27}, "nominal_atomic_percent": {"Hf": 22.45, "N": 17.22, "O": 46.57, "Si": 13.76}, "method": "One cell of this glass, which learned potentials quenched from the melt and DFT then relaxed. One cell's values scatter about the glass's. Springs kept the hot anions from pairing. So fast a quench leaves more disorder than a real glass has, and the composition may really crystallise or unmix. VASP then calculated the cells in r²SCAN+rVV10 at one k-point, without spin. A cell counts as relaxed if no force is over 0.15 eV/Å. A learned potential proposes how the ions follow a strain or a field, and directions in which it slides are pinned. That can leave one cell's modulus a fifth too high. The moduli are Voigt's averages, an upper bound. Neighbours are counted within 1.32 times the cation's usual distance to its three nearest anions, and their means are over the cations. The mean bond length averages each kind of bond's median. The formation energy is from the elements' crystals and molecules, whose runs had their own cutoff and k-meshes, with no correction. The electrons' responses are plain r²SCAN's. The spectrum is of independent electrons on a finer mesh, with the empty bands raised by HSE06's shift. Tauc's line is fitted where α is 30,000 to 200,000 per cm, and no gap is given where it ends well below the cells' lowest transitions. The index is at 633 nm, from ε∞ in a finite field, with that spectrum's dispersion.", "check_against_measurements": {"summary": "Against measurements on dense films and bulk glasses of oxides and oxynitrides, this method's mean error, and its root-mean-square error in a change, were: density 1% low and 5% (45 cases); Young's modulus 18% low and 21% (29 cases); index 1% high and 3% (34 cases); dielectric constant κ 3% low and 37% (76 cases); Tauc gap 13% low and 23% (31 cases, and 1 with no value). Over amorphous materials of all sorts, they were 1% high and 2% for 50 bond lengths, and 1% high and 13% for 53 coordination numbers. No formation energy or thermal conductivity was compared.", "properties": {"density": {"bar": "met", "least_change_taken_as_resolved": "12%"}, "Young's modulus": {"bar": "missed, with an error in a change of 21% (23% among films), against a bar of 11% and 64% for predicting no change", "least_change_taken_as_resolved": "26%"}, "refractive index": {"bar": "missed, with an error in a change of 4.1% among films, against a bar of 3.5% and 19% for predicting no change", "least_change_taken_as_resolved": "7%"}, "dielectric constant κ": {"bar": "missed, with an error in a change of 37% (45% among films), against a bar of 15% and 90% for predicting no change", "least_change_taken_as_resolved": "57%"}, "Tauc gap": {"bar": "missed, with an error in a change of 23%, against a bar of 9% and 39% for predicting no change", "least_change_taken_as_resolved": "26%"}, "mean bond length": {"bar": "missed, with an error in a change of 2.7% among films, against a bar of 2% and 22% for predicting no change", "least_change_taken_as_resolved": "4%"}, "mean coordination number": {"bar": "missed, with an error in a change of 13% (15% among films), against a bar of 10% and 69% for predicting no change", "least_change_taken_as_resolved": "17%"}}}, "atoms_in_the_cell": {"Hf": 22, "N": 16, "O": 46, "Si": 13}, "density_g_per_cm3": 7.291, "youngs_modulus_gpa": 151.223, "mean_coordination": 5.286, "mean_bond_length_angstrom": 1.993, "formation_energy_ev_per_atom": -2.907, "static_dielectric_constant": 13.998, "refractive_index": 2.061, "tauc_gap_ev": 4.499, "bulk_modulus_gpa": 130.57, "shear_modulus_gpa": 57.853, "electronic_dielectric_constant": 4.099, "hse06_gap_between_levels_at_gamma_ev": 4.046, "failures": [], "structure_from_the_learned_potential": {"cubic_cell_side_angstrom": 10.623, "positions_angstrom": {"Hf": [[7.085, 4.539, 1.572], [3.966, 2.552, 1.756], [9.006, 4.937, 9.11], [3.808, 5.451, 0.245], [2.334, 4.034, 5.003], [1.44, 2.865, 10.468], [3.375, 0.024, 6.068], [7.603, 0.72, 2.784], [10.608, 2.715, 6.88], [5.07, 2.435, 4.822], [1.91, 10.52, 8.961], [9.301, 8.188, 9.469], [1.633, 5.634, 8.479], [9.141, 7.584, 6.488], [5.736, 0.98, 8.645], [3.906, 7.425, 3.786], [10.006, 3.182, 3.194], [3.29, 2.715, 7.77], [10.307, 10.448, 4.773], [1.605, 7.817, 6.008], [8.742, 2.118, 0.096], [1.911, 8.131, 1.004]], "N": [[0.36, 9.021, 10.329], [6.007, 7.636, 3.562], [9.937, 0.852, 6.444], [7.227, 0.354, 7.356], [5.381, 2.883, 8.211], [10.483, 8.406, 5.155], [3.194, 2.048, 5.766], [5.307, 0.362, 5.45], [0.859, 9.717, 2.156], [3.751, 0.573, 8.1], [7.857, 3.897, 10.328], [7.806, 6.224, 5.377], [2.375, 4.109, 1.21], [6.821, 9.563, 1.887], [3.103, 6.464, 2.068], [9.284, 9.202, 7.733]], "O": [[8.033, 2.602, 2.068], [4.734, 7.185, 10.39], [9.086, 5.041, 2.307], [9.232, 1.227, 8.963], [6.541, 4.472, 3.593], [8.825, 3.714, 4.685], [6.846, 6.53, 1.333], [3.054, 6.712, 7.438], [3.31, 8.702, 5.244], [5.702, 1.722, 2.97], [3.204, 9.026, 2.622], [5.361, 9.863, 10.076], [0.33, 4.35, 9.442], [1.74, 10.594, 4.525], [2.892, 1.053, 2.48], [4.91, 8.307, 8.063], [0.588, 6.569, 1.873], [5.095, 6.889, 5.751], [5.61, 5.678, 7.935], [4.185, 4.246, 6.316], [7.886, 10.565, 4.625], [3.098, 4.363, 9.188], [1.648, 4.119, 6.975], [6.882, 0.985, 10.546], [1.048, 4.577, 3.394], [5.164, 4.127, 0.997], [3.016, 9.114, 10.053], [7.062, 8.624, 5.971], [8.765, 7.719, 2.379], [0.345, 6.759, 7.325], [9.434, 6.432, 0.061], [6.601, 3.768, 6.0], [9.661, 1.179, 3.403], [9.138, 0.23, 1.074], [0.631, 2.84, 4.949], [9.165, 3.878, 7.452], [10.437, 2.852, 1.093], [2.485, 6.239, 4.84], [8.49, 6.678, 8.278], [1.402, 1.946, 8.387], [2.053, 6.59, 10.182], [7.689, 8.974, 10.084], [3.774, 3.513, 3.624], [3.334, 2.012, 10.536], [1.795, 9.534, 7.236], [0.926, 0.833, 0.006]], "Si": [[4.655, 6.874, 7.324], [6.565, 7.307, 5.091], [2.205, 10.326, 2.963], [8.931, 0.235, 7.678], [1.789, 5.372, 2.191], [0.041, 10.305, 0.814], [6.793, 10.305, 5.851], [7.533, 4.635, 4.872], [4.504, 8.553, 9.63], [6.794, 9.984, 0.282], [5.563, 4.206, 7.217], [7.083, 7.872, 2.251], [9.555, 6.458, 1.69]]}}, "structure_relaxed_by_dft": {"cubic_cell_side_angstrom": 10.615, "positions_angstrom": {"Hf": [[7.073, 4.519, 1.576], [3.974, 2.55, 1.75], [8.98, 4.936, 9.098], [3.815, 5.448, 0.231], [2.323, 4.028, 4.995], [1.437, 2.863, 10.458], [3.391, 0.024, 6.059], [7.612, 0.727, 2.777], [10.597, 2.719, 6.882], [5.074, 2.471, 4.813], [1.915, 10.534, 8.955], [9.276, 8.175, 9.474], [1.62, 5.622, 8.476], [9.134, 7.577, 6.477], [5.743, 0.979, 8.63], [3.899, 7.419, 3.778], [10.006, 3.188, 3.188], [3.291, 2.709, 7.77], [10.321, 10.443, 4.752], [1.614, 7.809, 6.015], [8.751, 2.124, 0.097], [1.91, 8.125, 1.007]], "N": [[0.338, 8.987, 10.357], [6.002, 7.63, 3.551], [9.953, 0.845, 6.435], [7.243, 0.357, 7.349], [5.376, 2.884, 8.218], [10.483, 8.402, 5.155], [3.205, 2.052, 5.758], [5.319, 0.381, 5.436], [0.844, 9.719, 2.177], [3.751, 0.581, 8.104], [7.834, 3.885, 10.318], [7.8, 6.218, 5.364], [2.383, 4.102, 1.207], [6.787, 9.565, 1.891], [3.102, 6.449, 2.067], [9.291, 9.193, 7.741]], "O": [[8.029, 2.611, 2.06], [4.724, 7.201, 10.403], [9.07, 5.038, 2.315], [9.244, 1.24, 8.956], [6.52, 4.425, 3.61], [8.821, 3.698, 4.684], [6.833, 6.512, 1.326], [3.053, 6.689, 7.441], [3.311, 8.694, 5.236], [5.7, 1.734, 2.957], [3.191, 9.011, 2.612], [5.344, 9.874, 10.066], [0.309, 4.33, 9.422], [1.759, 10.584, 4.531], [2.884, 1.06, 2.477], [4.893, 8.314, 8.056], [0.583, 6.564, 1.868], [5.096, 6.892, 5.75], [5.599, 5.679, 7.945], [4.2, 4.235, 6.302], [7.897, 10.555, 4.611], [3.076, 4.347, 9.195], [1.653, 4.11, 6.968], [6.881, 0.996, 10.539], [1.044, 4.575, 3.388], [5.163, 4.112, 0.976], [3.0, 9.117, 10.049], [7.077, 8.623, 5.955], [8.754, 7.721, 2.361], [0.343, 6.741, 7.315], [9.42, 6.41, 0.055], [6.613, 3.766, 6.018], [9.654, 1.189, 3.394], [9.117, 0.235, 1.088], [0.632, 2.829, 4.947], [9.14, 3.874, 7.443], [10.441, 2.865, 1.106], [2.485, 6.234, 4.838], [8.488, 6.678, 8.258], [1.404, 1.941, 8.38], [2.055, 6.582, 10.171], [7.667, 8.979, 10.08], [3.764, 3.517, 3.615], [3.319, 1.987, 10.527], [1.818, 9.522, 7.245], [0.901, 0.828, 0.007]], "Si": [[4.65, 6.874, 7.319], [6.563, 7.306, 5.079], [2.202, 10.321, 2.958], [8.945, 0.233, 7.672], [1.788, 5.365, 2.184], [0.027, 10.288, 0.826], [6.801, 10.309, 5.841], [7.533, 4.623, 4.876], [4.486, 8.561, 9.626], [6.772, 9.99, 0.287], [5.568, 4.202, 7.223], [7.067, 7.87, 2.233], [9.544, 6.45, 1.686]]}}, "run_times": ["melt and quench on the learned potential PET-MAD-S 1.6 (with VASP's single points, to correct its pressure), 6 runs (97 to 105 atoms): 3,167 to 5,282 s each on 4 vCPUs (AMD EPYC, Intel Xeon).", "r²SCAN+rVV10 relaxation in VASP, 6 runs (97 to 105 atoms): 215 to 922 s each on 16 vCPUs (AMD EPYC).", "r²SCAN response to a field in VASP, 4 runs (97 to 105 atoms): 958 to 2,479 s each on 16 vCPUs (AMD EPYC, Intel Xeon).", "r²SCAN+rVV10 force constants in VASP, 4 runs (97 to 105 atoms): 517 to 1,013 s each on 16 vCPUs (AMD EPYC, Intel Xeon).", "r²SCAN+rVV10 elastic constants in VASP, with no result: 1,484 s on 16 vCPUs (AMD EPYC).", "HSE06 levels in VASP, 4 runs (97 to 105 atoms): 152 to 248 s each on 16 vCPUs (AMD EPYC, Intel Xeon).", "r²SCAN optical spectrum in VASP, 4 runs (97 to 105 atoms): 465 to 785 s each on 16 vCPUs (AMD EPYC).", "r²SCAN+rVV10 elastic constants in VASP, 5 runs (97 to 105 atoms): 934 to 1,368 s each on 16 vCPUs (AMD EPYC, Intel Xeon)."]}